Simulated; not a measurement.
{"what": "Modifying a surface, as before an etch: O replaced by S, on bare monoclinic HfO₂(-111)", "coverage": "7 exchanges in the cell, which is 5.3 per nm², or 7/3 for each (1×1) cell of the unreconstructed face", "series": "The coverage changes, through 1, 2, 4, 7, 9 and 14 in the cell.", "method": "Plane-wave PAW DFT in our DFT code, with a smooth cutoff centred on 570 eV, a Γ-centred 2×2 mesh, a dipole correction, and Gaussian smearing of 0.02 eV, extrapolated to zero. Slabs and gases were relaxed in r²SCAN+rVV10. RPBE, rev-vdW-DF2 and HSE06 are single points on the r²SCAN+rVV10 structures and lattice, and of those only rev-vdW-DF2 has dispersion. The cell keeps the untreated lattice, so a modified layer can be strained. Energies have no zero-point, thermal or spin–orbit terms, and none is a barrier. Each slab's energy had a search for lower electronic states, spin-polarised ones included (a lighter one in HSE06). Each gas is the lowest of a few shapes, in each functional's own lowest spin, which needn't be the measured ground state.", "starting_surface": "Hf₃₆O₇₂, over 131.0 Å². The slab was cut from the bulk crystal, with 3 trilayers, of which the lowest is held. Its back is bare and relaxed.", "search": "Basin hopping with short anneals, on the learned potentials PET-MAD-XS and PET-MAD-S (1.6), which have no spin, tried 8,741 structures, with the added atoms on the surface, in its bonds and beneath it. The lowest structures on like materials were also tried here, first on a learned potential. The surface's own atoms could move, but none was added or lost beyond the exchange, which fixes only the net composition. A structure didn't count if a molecule had come off, if two like added atoms had bonded, if one lay among the held atoms, or if it stood over 6 Å above the starting top. DFT calculated 16 of them and relaxed 10, with PET-MAD-S choosing the optimiser's steps. The lowest in this cell needn't be the real surface's form, nor one that it can reach.", "known_errors": "This surface's values haven't been checked against measurements. On elemental metals, r²SCAN+rVV10 overbound 14 measured adatoms by a mean 12% of their bonds (0.41 eV), and RPBE erred by 5%. Against nine measured enthalpies of reactions among main-group gases, the bare electronic energies were off by a mean 2% (0.16 eV) in r²SCAN+rVV10, 8% in RPBE, 5% in rev-vdW-DF2 and 2% in HSE06. Against four of tungsten's fluorides, which also lack spin–orbit coupling, r²SCAN+rVV10 overbound by a mean 7% (0.9 eV). Removal energies haven't been checked against measurements, and aren't etch rates. They can jump by several eV between coverages, with how well the hole heals. Of about 1,600 whose remaining atoms another calculation also reached, a fifth were over 10% lower with the rest in its lowest known form. RPBE's removal energies can be far below the others'. In one test each on Si, TiN and HfO₂, relaxing the slabs in RPBE at its own volume raised them by 1, 5 and 19% (up to 0.65 eV), which closed under a fifth of that difference. A second search, twice as hard and from another seed, ended over 0.05 eV a cell above or below the first in 3 of 78 plain overlayers, and in 33 of 76 rebuilt layers. Those 33 differed by a median 3% of the mean reaction energy (0.04 eV), and four by over 10%. On the same structures and one k-point, VASP differed from our DFT code by a mean 0.7% in both 173 reaction energies (0.01 eV) and 100 removal energies (0.03 eV).", "lowest_structure_in_r²SCAN+rVV10": "The added atoms lie on the surface, and break none of its back bonds.", "reaction_energies_eV (negative is downhill)": [{"reaction": "O(surface) + H₂S(g) → S(surface) + H₂O(g)", "mean_from_the_starting_surface": {"r²SCAN+rVV10": 0.14, "RPBE": 0.29, "rev-vdW-DF2": 0.2, "HSE06": 0.1}, "methods_on_its_sign": "they agree", "mean_from_4_to_7_in_the_cell": {"r²SCAN+rVV10": 0.53, "RPBE": 0.64, "rev-vdW-DF2": 0.53, "HSE06": 0.5}}, {"reaction": "O(surface) + 1/2 S₂(g) → S(surface) + 1/2 O₂(g)", "mean_from_the_starting_surface": {"r²SCAN+rVV10": 1.8, "RPBE": 1.89, "rev-vdW-DF2": 1.85, "HSE06": 1.78}, "methods_on_its_sign": "they agree"}], "the_modified_layer": {"about": "All in r²SCAN+rVV10, as means over each group. For the surface's own atoms, two numbers are the values before and after the modification. Bonds are judged by distance. A back bond joins two of the starting surface's atoms, other than H and terminal groups, and counts as broken once it's 25% longer or another atom has gone into it. ICOHP (more negative for a stronger covalent bond, and not a bond energy) and the bond order ICOBI come from our DFT code's own, still provisional projection, and compare only between bonds of the same elements. Bader's charges are left out where their basins are in doubt. Löwdin's depend on the projection, and show only trends.", "added_atoms": [{"atoms": "3 S, bonded to 2 Hf", "height_over_those_Å": 1.74, "Bader_charge_e": -1.07, "Löwdin_charge_e": -0.42, "S–Hf": {"length_Å": 2.44, "range_Å": [2.39, 2.5], "ICOHP_eV": -5.11, "ICOBI": 0.97}}, {"atoms": "3 S, bonded to 3 Hf", "height_over_those_Å": 1.44, "Bader_charge_e": -1.17, "Löwdin_charge_e": -0.44, "S–Hf": {"length_Å": 2.56, "range_Å": [2.49, 2.64], "ICOHP_eV": -3.98, "ICOBI": 0.67}}, {"atoms": "1 S, bonded to 3 Hf", "height_over_those_Å": 1.41, "Bader_charge_e": -1.2, "Löwdin_charge_e": -0.48, "S–Hf": {"length_Å": 2.583, "range_Å": [2.49, 2.64], "ICOHP_eV": -3.9, "ICOBI": 0.66}}], "lowest_and_highest_added_atom_over_the_starting_top_Å": [0.23, 0.61], "mean_distance_to_the_nearest_like_added_atom_Å": {"S": 3.31}, "the_surface's_atoms": [{"atoms": "7 Hf, bonded to 1 S of the added atoms", "rise_Å": -0.01, "Bader_charge_e": [2.69, 2.62], "change_of_Löwdin_charge_e": -0.12, "back_bonds_an_atom": {"before": 6.3, "kept": 5.3, "lost_in_the_exchange": 1.0}, "kept_back_bonds": {"to": "O", "length_Å": [2.136, 2.124], "ICOHP_eV": [-4.5, -4.55], "ICOBI": [0.55, 0.549]}}, {"atoms": "4 Hf, bonded to 2 S of the added atoms", "rise_Å": 0.0, "Bader_charge_e": [2.69, 2.53], "change_of_Löwdin_charge_e": -0.25, "back_bonds_an_atom": {"before": 6.2, "kept": 4.2, "lost_in_the_exchange": 2.0}, "kept_back_bonds": {"to": "O", "length_Å": [2.166, 2.13], "ICOHP_eV": [-4.26, -4.49], "ICOBI": [0.523, 0.546]}}, {"atoms": "1 Hf, bonded to 3 S of the added atoms", "rise_Å": 0.08, "Bader_charge_e": [2.69, 2.46], "change_of_Löwdin_charge_e": -0.4, "back_bonds_an_atom": {"before": 6.0, "kept": 3.0, "lost_in_the_exchange": 3.0}, "kept_back_bonds": {"to": "O", "length_Å": [2.113, 2.119], "ICOHP_eV": [-4.78, -4.59], "ICOBI": [0.593, 0.554]}}], "broken_back_bonds_in_the_cell": 0}, "levels_eV": {"about": "The edges are the highest filled and lowest empty levels on the mesh, from the vacuum over the top face. The whole slab's are often states of its untreated back, so the upper half's take only levels with a third or more of their weight above about the starting slab's middle, and can jump by 1 eV or more as a level crosses that share. They are a thin slab's, which may be surface states, and aren't the bulk's ionisation energy or electron affinity.", "edges": {"r²SCAN+rVV10": {"before": {"whole_slab": [-6.84, -2.36], "upper_half": [-6.84, -2.36]}, "after": {"whole_slab": [-6.56, -3.94], "upper_half": [-6.56, -3.94]}}, "HSE06": {"before": {"whole_slab": [-7.53, -1.91], "upper_half": [-7.53, -1.91]}, "after": {"whole_slab": [-6.94, -3.56], "upper_half": [-6.94, -3.56]}}}, "rise_of_the_vacuum_level_over_the_held_atoms'_potential": {"r²SCAN+rVV10": 1.41, "RPBE": 1.39, "rev-vdW-DF2": 1.26, "HSE06": 1.47}}, "other_structures": {"others_that_r²SCAN+rVV10_relaxed_to_within_0.01_to_0.2_eV_a_cell": 1, "some_with_other_sites_or_bonds (which needn't be the next lowest)": [{"r²SCAN+rVV10_energy_above_this_one_eV_a_cell": 0.05, "added_atoms": "5 S bonded to 3 Hf; 2 S bonded to 2 Hf. Broken bonds of the surface's own: 0."}, {"r²SCAN+rVV10_energy_above_this_one_eV_a_cell": 0.96, "added_atoms": "4 S bonded to 3 Hf; 2 S bonded to 2 Hf; 1 S bonded to 4 Hf, with at least one of those over 0.6 Å above it. Broken bonds of the surface's own: 1."}]}, "structure": {"about": "Relaxed in r²SCAN+rVV10, in Cartesian Å, and without its 63 deepest atoms.", "cell": [[11.87, 0.0, 0.0], [-4.945, 11.033, 0.0], [0.0, 0.0, 28.0]], "added": ["S 0.41 2.86 11.38", "S 6.83 6.47 11.35", "S 1.32 10.16 11.34", "S 3.24 1.66 11.13", "S 3.70 5.29 11.03", "S -1.89 8.87 11.03", "S 9.27 1.54 11.00"], "others": ["O -2.35 5.33 10.26", "O 3.94 8.99 10.25", "Hf -0.52 10.80 9.95", "Hf 5.03 7.21 9.89", "Hf -1.30 3.54 9.86", "O 6.44 3.74 9.76", "O 0.86 7.41 9.74", "O 0.18 0.09 9.73", "Hf 4.47 3.21 9.60", "Hf 5.09 10.52 9.58", "Hf -1.17 6.84 9.57", "O 6.27 8.80 9.53", "O -0.04 5.10 9.45", "Hf 1.88 5.64 9.37", "Hf -3.69 9.35 9.37", "Hf 1.35 1.72 9.36", "O 5.50 1.41 9.36", "Hf 7.45 1.94 9.35", "Hf 7.67 5.38 9.33", "Hf 2.10 9.01 9.29", "O 2.48 3.66 8.83", "O -3.14 7.39 8.79", "O 8.06 0.00 8.77", "O -2.40 10.91 8.70", "O 8.73 3.46 8.65", "O 3.18 7.14 8.64", "O -0.35 2.51 8.40", "O 5.94 6.20 8.39", "O 0.35 9.81 8.39", "O 5.20 10.32 7.58", "O 4.53 2.99 7.58", "O -1.07 6.67 7.57", "O -3.97 9.30 7.25", "O 1.62 5.58 7.24", "O 7.22 1.91 7.22", "O 1.74 1.83 7.10", "O 8.02 5.50 7.09", "O 2.44 9.17 7.07"]}, "beyond_DFT": {"method": "The RPA is exact exchange and the random-phase approximation's correlation on PBEsol's orbitals, in our DFT code, as single points without spin on the r²SCAN+rVV10 structures, and rSE adds renormalised single excitations. The slabs have one shifted k-point, or 2×2 where that needed a large correction, and 10 Å or more of vacuum, and the response a cutoff of 200 eV, with our DFT code's own corrections for the mesh and that cutoff. A 2×2 mesh moved three such energies by at most 2%, and six with large corrections by 1 to 22% (about 0.02 eV at most). 400 eV moved three on Si(100) by about 1%. These values haven't been checked against measurements.", "k_mesh": "1×1", "reaction": "O(surface) + H₂S(g) → S(surface) + H₂O(g)", "mean_from_the_starting_surface_eV": {"RPA": 0.14, "RPA+rSE": 0.33}, "doubts": ["rSE may overbind on a metal with an empty d shell: against 13 measured adsorptions on TiO₂ it did so by a mean 29% (0.23 eV), where the plain RPA erred by 8%."]}, "run_times": ["r²SCAN+rVV10 relaxation of the starting surface in our DFT code, with other functionals' single points (108 atoms): 774 s on 16 vCPUs (AMD EPYC).", "r²SCAN+rVV10 relaxations of a gas in our DFT code, with other functionals' single points, 4 runs (2 to 3 atoms): 143 to 800 s each on 8 vCPUs (AMD EPYC).", "relaxations with the treatment undone, on the learned potential PET-MAD-S (1.6): 448 s on 16 vCPUs (AMD EPYC).", "HSE06 single points in our DFT code, from r²SCAN+rVV10's states (108 atoms): 64 s on one H200.", "basin hopping on the learned potentials PET-MAD-XS and PET-MAD-S (1.6), 2 runs (108 atoms): 1,186 to 2,238 s each on 16 vCPUs (AMD EPYC).", "r²SCAN+rVV10 relaxations of a coverage's candidates in our DFT code, with other functionals' single points (108 atoms): 3,874 s on 16 vCPUs (AMD EPYC).", "relaxations with a learned potential, and not DFT (108 atoms): 2 s on one shared H100.", "HSE06 single points in our DFT code, from r²SCAN+rVV10's states (108 atoms): 1,311 s on 32 vCPUs (AMD EPYC).", "the RPA on PBEsol's orbitals, in our DFT code, 3 runs (3 to 108 atoms): 13 to 57 s each on one H100.", "the RPA on PBEsol's orbitals, in our DFT code (108 atoms): 51 s on one H200."]}